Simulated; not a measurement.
{"subject": "BAs with C on 3.12% of the B sites (1.1×10²¹ cm⁻³)", "series": ["Dopants on 3.12% of the B sites of BAs (1.1×10²¹ cm⁻³)", "C on B in BAs"], "host": {"name": "BAs", "space_group": "F-43m", "conventional_vectors_ang": {"a": [4.784, 0.0, 0.0], "b": [0.0, 4.784, 0.0], "c": [0.0, 0.0, 4.784]}, "about": "Its lattice was relaxed beforehand in our DFT code, with r²SCAN.", "conduction_edge_at": "0.80 of the way from Γ to X", "valence_edge_at": "Γ"}, "cell": {"about": "One neutral dopant in a periodic cell with the undoped lattice, so the dopants form an ordered array, all of them substitutional, with no pairs, clusters or compensating defects. It doesn't show whether so much can be dissolved, or how much of it would be active in a real sample. In particular, one neutral dopant can't form a negative DX centre by taking another's electron.", "formula": "B31As32C", "nearest_dopants_apart_ang": 9.6, "vectors_ang": [[9.569, 0.0, 0.0], [0.0, 9.569, 0.0], [0.0, 0.0, 9.569]]}, "structure": {"method": "r²SCAN in VASP 6.6.1 (our patched build), on a k-mesh of 3×3×3, through Γ, with our own optimiser. PBEsol first relaxed 6 starts with no symmetry in a cell of 64 atoms: the dopant on its site, with its neighbours moved out or in, with a bond broken in either of two ways, and shaken. r²SCAN then relaxed the lowest few there, each with the symmetry that it nearly had, and the best once more with no symmetry and a bond stretched. A form with less symmetry is taken only if it's lower by about 0.03 eV. In r²SCAN, a dopant whose valence differs from the replaced atom's began with a moment, and unless one is given lost it, or was lower without it. A hybrid's own relaxation, which wasn't run, might trap a carrier that this leaves free. On a k-mesh of 6×6×6, shifted off Γ, the best form's forces were large, so it was relaxed again there.", "site": "B site, beside 4 As", "point_group": "-43m", "keeps_the_site's_symmetry": true, "dopant's_move_ang": 0.0, "bonds_ang": ["As 2.070", "As 2.070", "As 2.070", "As 2.070"], "the_replaced_atom's_bonds_ang": ["As 2.072", "As 2.072", "As 2.072", "As 2.072"], "atoms_near_the_dopant_ang": ["C 0.000 0.000 0.000", "As -1.195 1.195 -1.195", "As -1.195 -1.195 1.195", "As 1.195 1.195 1.195", "As 1.195 -1.195 -1.195", "B -0.010 2.384 2.384", "B 0.010 2.384 -2.383", "B 0.010 -2.383 2.384", "B -0.010 -2.383 -2.383", "B 2.384 -0.010 2.384", "B 2.384 0.010 -2.383", "B 2.384 2.384 -0.010", "B 2.384 -2.383 0.010", "B -2.383 0.010 2.384", "B -2.383 -0.010 -2.383", "B -2.383 2.384 0.010", "B -2.383 -2.383 -0.010", "As -1.198 1.198 3.590", "As -1.198 3.590 1.198", "As -1.198 -3.590 -1.198", "As -1.198 -1.198 -3.590", "As 1.198 1.198 -3.590", "As 1.198 3.590 -1.198", "As 1.198 -3.590 1.198", "As 1.198 -1.198 3.590", "As 3.590 1.198 -1.198", "As 3.590 -1.198 1.198", "As -3.590 1.198 1.198", "As -3.590 -1.198 -1.198"]}, "lattice_strain": {"method": "r²SCAN in VASP 6.6.1 (our patched build): the doped cell's stress, less the undoped cell's and corrected for the plane waves' cutoff and the forces left on its atoms, over the host's stiffness. This is the strain that would free the cell, to first order, averaged over the dopant's orientations. It includes the free carriers' own effect. The bands below are at the undoped lattice, and the gap's further change is the undoped host's under this strain, in r²SCAN.", "known_error": "Against measured lattices, for 17 dopants in Si, Ge, diamond, GaAs, GaSb and two oxides, the median error in the strain over the dopants' density was 0.25 Å³, or 9%, with every sign right, which passed our check. In those oxides, Nb's in SrTiO₃ was 1% too large, and Sn's in In₂O₃ 37% too small. It has no layered host.", "mean_linear_strain_percent": -0.107, "linear_strain_over_the_dopants'_density_ang3": -0.94, "gap's_further_change_eV": -0.003}, "bands": {"method": "Each method is a self-consistent run in VASP 6.6.1 (our patched build) on the structure above, with a Gaussian smearing of 0.08 eV and no spin–orbit coupling. Our own script unfolds its orbitals by projecting them on the host's Bloch states. A doped cell's band edge is where most of the weight of the host's edge state has gone, so the dopant's own states may lie in the gap beyond it. Where the dopant splits degenerate states, an edge or valley is the mean of those that fold onto one k-point of the cell. Changes are from the same cell with no dopant, and an edge's own shift is against the mean potential at the cores of the host's atoms beyond the dopant's neighbours. A share on an atom is that of the weight within all the atoms' spheres. Carriers count as free where over half of their orbital (or 35%, if that gives a whole number of them) lies on the host's few states nearest the edge, or nearly all on its nearest dozen, and the edge itself holds some. Two filled orbitals that share one such state evenly count as one. The plane waves reach 430 eV, with the PAW files As_GW, B_GW and C_GW. The undoped host's Fermi surface for that many carriers comes from fine k-meshes of its primitive cell, in the same method, at 0 K, and gives the rigid bands' values. The unfolded band's shift and slope at 4 pairs of k-points then give the values with the dopant, and those with the same carriers in a uniform background in its place. Those points lie away from the array's Bragg planes, on HSE06's surface for the nearest of 0.5, 1, 2 or 3 carriers in the cell. An ordered array also slows an orbital just by mixing in the host's states that it folds nearby, as a random alloy wouldn't. So the slope is divided by that which the same mixture of up to 14 of the nearest would have in the rigid bands. The Fermi level and the edges keep the array's repulsion between those states, except among nearly level ones, whose mean is taken. The optical mass is ne²/ε₀ωp², with ωp unscreened, so a measured plasma edge lies lower by about √ε∞. It has no enhancement by phonons. None of these functionals has the carriers' dynamical screening, which narrows a real doped crystal's gap, and only the hybrid has part of their exchange. The array folds host states near the conduction edge onto each other, and the dopant's self-consistent potential mixes them. The scattering potential is the root-mean-square matrix element between those that first become nearly level, about 0.01 eV from the edge and 0.66 Å⁻¹ apart, times the cell's volume. Where a second band is nearly level at the same wavevector, the mean includes the element with it too, which may be zero by symmetry. In the Born approximation the rate of scattering between them goes as its square. It isn't a mobility, and says nothing of scattering between other states. It's left out where the dopant mixes them strongly with further levels.", "known_error": "The masses missed our check against measured plasma energies: for 10 pairs of host and dopant, HSE06's median error was 32%, and the meta-GGAs' 19 to 34%. In HSE06, Mo in In₂O₃ got no mass, and counts as a miss. P in Ge was within 1%, Sn in In₂O₃ about 10% too light, C in GaAs 45% too heavy, and Nb in SrTiO₃ 65% too light. Two labs' masses for Al in ZnO themselves differ by a factor of 1.8. The rise of the absorption edge, or of the Fermi level over the valence edge, missed our check: for 10 donors in oxides and GaN, HSE06's was always above the measured one, by a median of 0.24 eV, or 82%, and the meta-GGAs' by 0.23 to 0.29 eV. It had the right order in 39 of the 41 pairs of one lab's samples that differ by over 0.05 eV. The gap's narrowing by carriers missed our check: for Si in β-Ga₂O₃ and Zn in GaAs, HSE06 gave only about 12% of that inferred from measurements, and the meta-GGAs about 5%. Which of a dopant's carriers are bound, and its own levels, weren't checked against measurements, and one dopant in a cell can't be a mixture of charge states. Mo on 6.25% of In₂O₃'s In sites has no free electrons here in HSE06, though measured Mo-doped films have 2 to 5×10²⁰ cm⁻³. In our tests on F in ZnO and Al in Si, a cutoff of 620 eV with finer grids moved the meta-GGAs' change of gap, Fermi level and mass by at most 1%. For Al in 54 atoms of Si, a finer k-mesh moved HSE06's by 3%, 1% and under 1%. The array's shape matters. For 147 dopants in two shapes of cell, scaled to one concentration, r²SCAN's change of gap differed by a median of 0.012 eV (28% of it), and for one in ten by over 0.04 eV, or more than its own size. Between two shapes of cell, for 120 donors and acceptors in r²SCAN, the dopant's effect on the Fermi level differed by a median of 0.006 eV (2% of its depth), and for one in ten by over 0.04 eV (9%). Its effect on the mass differed by under 4% of the mass for nine in ten.", "HSE06, a screened hybrid": {"k_mesh": "2×2×2, shifted off Γ", "spin": "It was run without spin.", "outcome": "Each dopant gives 1 free electron to the host's conduction band, or 1.1×10²¹ cm⁻³.", "undoped_gap_eV": 1.825, "gap_change_eV": -0.068, "conduction_edge": {"shift_eV": -0.132, "weight_kept_percent": 92, "on_the_dopant_percent": 6.0, "split_between": [{"shift_eV": -0.184, "weight_percent": 64}, {"shift_eV": -0.011, "weight_percent": 28}, {"shift_eV": 0.712, "weight_percent": 7}]}, "valence_edge": {"shift_eV": -0.063, "weight_kept_percent": 99, "on_the_dopant_percent": 1.5}, "free_electrons": {"undoped_in_a_uniform_background": {"gap_change_eV": -0.03, "fermi_level_above_the_conduction_edge_eV": 0.308, "optical_mass_in_electron_masses": 0.364, "unscreened_plasma_energy_eV": 2.08}, "undoped_with_rigid_bands": {"fermi_level_above_the_conduction_edge_eV": 0.307, "optical_mass_in_electron_masses": 0.366, "unscreened_plasma_energy_eV": 2.07, "states_at_the_fermi_level_per_eV_cm3": 6.7e+21}}, "scattering_potential_for_electrons_eV_ang3": 62.0, "notes": ["We couldn't follow the unfolded band at the sampled k-points, where the dopant mixes strongly with it or another band crosses it, so it's given no Fermi level or mass."]}, "r²SCAN, a meta-GGA": {"k_mesh": "6×6×6, shifted off Γ", "spin": "It was started with a moment, and lost it.", "outcome": "Each dopant gives 1 free electron to the host's conduction band, or 1.1×10²¹ cm⁻³.", "undoped_gap_eV": 1.368, "gap_change_eV": -0.052, "conduction_edge": {"shift_eV": -0.12, "weight_kept_percent": 91, "on_the_dopant_percent": 6.0, "split_between": [{"shift_eV": -0.165, "weight_percent": 64}, {"shift_eV": -0.018, "weight_percent": 28}, {"shift_eV": 0.683, "weight_percent": 8}]}, "valence_edge": {"shift_eV": -0.069, "weight_kept_percent": 99, "on_the_dopant_percent": 1.5}, "free_electrons": {"undoped_in_a_uniform_background": {"gap_change_eV": -0.01, "fermi_level_above_the_conduction_edge_eV": 0.301, "optical_mass_in_electron_masses": 0.37, "unscreened_plasma_energy_eV": 2.06}, "undoped_with_rigid_bands": {"fermi_level_above_the_conduction_edge_eV": 0.301, "optical_mass_in_electron_masses": 0.37, "unscreened_plasma_energy_eV": 2.06, "states_at_the_fermi_level_per_eV_cm3": 6.7e+21}, "rigid_bands'_change_with_spin_orbit_coupling": {"fermi_level's_depth_eV": 0.0, "optical_mass_percent": 0}}, "scattering_potential_for_electrons_eV_ang3": 52.0, "notes": ["We couldn't follow the unfolded band at the sampled k-points, where the dopant mixes strongly with it or another band crosses it, so it's given no Fermi level or mass."]}, "TASK, a meta-GGA made for band gaps": {"k_mesh": "6×6×6, shifted off Γ", "spin": "It was started with a moment, and lost it.", "outcome": "The dopant mixes so strongly with the host's conduction band that its electrons are neither clearly free nor clearly bound, so they are given no number, Fermi level or mass.", "undoped_gap_eV": 1.579, "gap_change_eV": -0.072, "conduction_edge": {"shift_eV": -0.145, "weight_kept_percent": 89, "on_the_dopant_percent": 6.4, "split_between": [{"shift_eV": -0.208, "weight_percent": 57}, {"shift_eV": -0.034, "weight_percent": 32}, {"shift_eV": 0.667, "weight_percent": 10}]}, "valence_edge": {"shift_eV": -0.073, "weight_kept_percent": 99, "on_the_dopant_percent": 1.5}, "scattering_potential_for_electrons_eV_ang3": 65.0}, "LAK, a meta-GGA made for gaps and bonding": {"k_mesh": "6×6×6, shifted off Γ", "spin": "It was started with a moment, and lost it.", "outcome": "Each dopant gives 1 free electron to the host's conduction band, or 1.1×10²¹ cm⁻³.", "undoped_gap_eV": 1.719, "gap_change_eV": -0.061, "conduction_edge": {"shift_eV": -0.128, "weight_kept_percent": 90, "on_the_dopant_percent": 6.2, "split_between": [{"shift_eV": -0.185, "weight_percent": 58}, {"shift_eV": -0.024, "weight_percent": 32}, {"shift_eV": 0.646, "weight_percent": 10}]}, "valence_edge": {"shift_eV": -0.067, "weight_kept_percent": 99, "on_the_dopant_percent": 1.5}, "free_electrons": {"undoped_in_a_uniform_background": {"gap_change_eV": -0.009, "fermi_level_above_the_conduction_edge_eV": 0.292, "optical_mass_in_electron_masses": 0.375, "unscreened_plasma_energy_eV": 2.05}, "undoped_with_rigid_bands": {"fermi_level_above_the_conduction_edge_eV": 0.292, "optical_mass_in_electron_masses": 0.374, "unscreened_plasma_energy_eV": 2.05, "states_at_the_fermi_level_per_eV_cm3": 6.6e+21}}, "scattering_potential_for_electrons_eV_ang3": 60.0, "notes": ["We couldn't follow the unfolded band at the sampled k-points, where the dopant mixes strongly with it or another band crosses it, so it's given no Fermi level or mass."]}, "agreement": "The methods that give one agree on the number of free carriers. At the undoped lattice the gap narrows in HSE06, r²SCAN, TASK and LAK."}, "run_times": ["PBEsol relaxation of a doped cell in VASP, 6 runs (64 atoms): 202 to 321 s each on 8 vCPUs (AMD EPYC).", "r²SCAN relaxation of a doped cell in VASP, 2 runs (64 atoms): 186 to 238 s each on 16 vCPUs (AMD EPYC, Intel Xeon).", "r²SCAN relaxation of a doped cell in VASP, 2 runs (64 atoms): 444 to 689 s each on 32 vCPUs (AMD EPYC, Intel Xeon).", "r²SCAN bands of the doped cell in VASP (64 atoms): 652 s on 16 vCPUs (Intel Xeon).", "r²SCAN stress of the doped cell in VASP, 2 runs (64 atoms): 621 to 1,011 s each on 16 vCPUs (AMD EPYC).", "r²SCAN stress of the undoped cell in VASP (64 atoms): 303 s on 16 vCPUs (AMD EPYC).", "r²SCAN bands of the doped cell in VASP (64 atoms): 648 s on 32 vCPUs (AMD EPYC).", "r²SCAN bands of the undoped cell in VASP (64 atoms): 364 s on 16 vCPUs (Intel Xeon).", "r²SCAN bands of the undoped cell with carriers in a uniform background in VASP (64 atoms): 397 s on 16 vCPUs (AMD EPYC).", "TASK bands of the doped cell in VASP (64 atoms): 589 s on 32 vCPUs (AMD EPYC).", "TASK bands of the undoped cell in VASP (64 atoms): 493 s on 16 vCPUs (Intel Xeon).", "TASK bands of the undoped cell with carriers in a uniform background in VASP (64 atoms): 525 s on 16 vCPUs (Intel Xeon).", "LAK bands of the doped cell in VASP (64 atoms): 448 s on 32 vCPUs (AMD EPYC).", "LAK bands of the undoped cell in VASP (64 atoms): 303 s on 16 vCPUs (AMD EPYC).", "LAK bands of the undoped cell with carriers in a uniform background in VASP (64 atoms): 417 s on 16 vCPUs (Intel Xeon).", "HSE06 bands of the doped cell in VASP (64 atoms): 1,359 s on 32 vCPUs (AMD EPYC).", "HSE06 bands of the undoped cell in VASP (64 atoms): 917 s on 32 vCPUs (AMD EPYC).", "HSE06 bands of the undoped cell with carriers in a uniform background in VASP (64 atoms): 1,306 s on 32 vCPUs (AMD EPYC)."]}